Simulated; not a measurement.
{"formula": "CsIn4Br5", "space_group": "I4/mmm", "property": "effective masses", "method": {"name": "r²SCAN+rVV10 without spin–orbit coupling or phonons, as the bare bands' conductivity masses, averaged over each edge's carriers at 300 K", "program": "The DFT code and BoltzTraP2 26.3.1", "known_error": "In our tests against HSE06 with spin–orbit coupling, r²SCAN's mean masses were 8% off for the electrons of 12 semiconductors and 13% off for the holes of nine, which were mostly too light."}, "notes": ["A carrier's mass is the harmonic mean over directions.", "The distance to the next band is the least at one k-point, among the states within 0.1 eV of the edge.", "Spin–orbit coupling on its heavy atoms can change the masses markedly.", "Coordinates of k are in the reciprocal axes of the conventional cell.", "The remaining notes are on the crystal's structure and ground state.", "The gap of a halide in r²SCAN+rVV10 is typically 25 to 35% too narrow, by our tests."], "values": {"electron_mass_mₑ": 0.51, "electron_masses_by_direction_mₑ": {"in the ab plane": 0.35, "along c": 6.8}, "electron_density_of_states_mass_mₑ": 1.6, "effective_density_of_conduction_states_at_300_K_per_cm3": 4.9e+19, "conduction_bottom_at": "near k = (0.45, 0, 0.94)", "distance_to_the_next_conduction_band_eV": 0.0, "hole_mass_mₑ": 0.62, "hole_masses_by_direction_mₑ": {"in the ab plane": 0.42, "along c": 34}, "hole_density_of_states_mass_mₑ": 1.5, "effective_density_of_valence_states_at_300_K_per_cm3": 4.6e+19, "valence_top_at": "near k = (0.49, 0, 0.05)", "distance_to_the_next_valence_band_eV": 0.29}, "structure": {"cell": {"a": 4.75, "c": 33.463}, "sites": [["Cs", "2a", 0, 0, 0], ["In", "4e", 0, 0, 0.2016], ["In", "4e", 0, 0, 0.3975], ["Br", "2b", 0, 0, 0.5], ["Br", "4e", 0, 0, 0.1092], ["Br", "4e", 0, 0, 0.3056]], "relaxed_in": "r²SCAN+rVV10", "starting_structure": "a calculated one, made by putting other elements into a structure from the Materials Project or the Crystallography Open Database and relaxing it with the learned potential PET-OMat"}, "ground_state": {"method": "r²SCAN+rVV10", "program": "dft", "energy_above_hull_meV_per_atom": 95, "magnetic_order": "none"}, "notes_on_the_results": {"notes": ["The remaining notes are on the crystal's structure and ground state.", "Another structure of this formula, one from Alexandria in space group C2/m, lies 11 meV per atom below the crystal."]}, "run_times": {"this_property": ["r²SCAN+rVV10 single point with band energies, 2 runs (10 atoms, 25 k-points): 8 s (bands at 2 k-points) and 15 s (bands at 22 k-points) on 4 vCPUs (Intel Xeon).", "r²SCAN+rVV10 single point with band energies, 5 runs (10 atoms, 25 k-points): from 12 s (bands at 126 k-points) to 26 s (bands at 320 k-points) on 16 vCPUs (Intel Xeon), summing to 87 s.", "BoltzTraP2, band interpolation and Boltzmann transport (10 atoms, 6 bands, 441 irreducible k-points): 7 s on 4 vCPUs (AMD EPYC).", "Together these used 25 vCPU-minutes."]}}